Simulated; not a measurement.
{"formula": "SrAl4O7", "space_group": "C2/c", "property": "point defect", "of": {"defect": "F on O's site", "site": ["O", "4e", 0, 0.475, 0.25]}, "method": {"name": "HSE06 supercell at one k-point, with the atoms held where r²SCAN left them after a search in PBEsol, and corrected for its size", "program": "VASP 6.6.1, with our DFT code for the band gap and the permittivities, and pydefect 0.10.1 for the correction", "known_error": "Twenty donors' levels were 0.13 eV from measured ones on average, but the eight deeper than 0.1 eV were 0.3 off and the worst 1.2."}, "notes": ["Only the nearest neighbours are listed, so longer bonds may be left out.", "The remaining notes are on the crystal's structure and ground state.", "The gap in r²SCAN is typically 20 to 30% too narrow, by our tests."], "caution": "Some of these results are doubtful; see the notes after them.", "structure": {"cell": {"a": 13.059, "b": 9.03, "c": 5.549, "beta": 106.18}, "sites": [["Sr", "4e", 0, 0.1894, 0.25], ["Al", "8f", 0.1215, 0.4402, 0.7654], ["Al", "8f", 0.1685, 0.0867, 0.7942], ["O", "4e", 0, 0.475, 0.25], ["O", "8f", 0.119, 0.0377, 0.045], ["O", "8f", 0.1249, 0.259, 0.6704], ["O", "8f", 0.1903, 0.445, 0.0971]], "relaxed_in": "r²SCAN", "starting_structure": "a measured one from the Crystallography Open Database"}, "values": {"host_band_gap_eV": 5.55, "stable_charges": null, "transition_levels": [{"charges": "+1/-1", "above_valence_band_eV": null, "below_conduction_band_eV": null}]}, "ground_state": {"method": "r²SCAN", "program": "our DFT code", "energy_above_hull_meV_per_atom": 13, "magnetic_order": "none"}, "notes_on_the_results": {"notes": ["Charges from +1 to −1 were calculated, in a supercell of 96 atoms whose images lie 10.6 Å apart. There, at one mean-value k-point, away from Γ, VASP relaxed ten defect structures with PBEsol, and then, with r²SCAN, the best at each charge that the defect held. A relaxation stops, often at its first step in the second functional, once it is predicted to gain under 4 meV more in the first or 8 meV in the second, and that gain is counted. One that runs out of steps may have up to 50 meV left. The size correction (after Kumagai and Oba) uses a static permittivity of 5.8 to 9.1 by axis. Of three sites it is on the one that is lowest at a charge of +1, by 0.10 and 0.31 eV in PBEsol. Its other charges were started only there, and on another site its levels may differ. Of the four sites that O has, only three were calculated.", "VASP then ran HSE06 on two of the defect's structures and on the perfect cell, with the atoms held. Those are the states that were stable in r²SCAN or might become so, and the hybrid hasn't tested any other charge. The valence-band top is the perfect cell's highest level, moved by r²SCAN's step from its k-point to the true top, and the gap of 5.5 eV is HSE06's by our DFT code.", "As the Fermi level rises through the gap, the defect's charge seems to go from +1 to −1. (+1/−1) isn't settled: at a charge of 0, the search for a trapped electron found only one that has at most a quarter of its orbital on any one atom, and whose depth this method can't give. Such a carrier can still be a small polaron that one atom shares with its neighbours. By r²SCAN or r²SCAN+rVV10, with the self-interaction taken out, most that we examined had over two thirds of their orbital on seven atoms. Whatever that state's energy, the charges +1 and −1 cross 5.11 eV above the valence-band top and 0.44 eV below the conduction-band bottom, so the donor level is at least that deep. The charge of −1 may not be stable at all, since the state at a charge of 0 may lie lower.", "Counting from the valence-band top, the study from r²SCAN's energies, in the same gap, has (+1/−1) unsettled at 5.10 eV.", "At a charge of +1, it has 2 Al at 1.84 Å, where O had 2 Al at 1.74 Å and 1 Sr at 2.58 Å (of which 1 Sr is now 2.88 Å away). At a charge of −1, it has 1 Al at 1.86 Å and 1 Sr at 2.27 Å, where O had 2 Al at 1.74 Å and 1 Sr at 2.58 Å (of which 1 Al is now 2.37 Å away), and lies 0.7 Å off the site.", "HSE06 often makes so wide a gap too narrow, by a few tenths of an eV or, in the widest, by over 2 eV, so levels may lie further from one edge or both than is given, and one just inside the true gap may be missed."]}, "run_times": {"this_property": ["Our DFT code, r²SCAN single point (24 atoms, 32 k-points): 7 s on 4 vCPUs (AMD EPYC 9R45).", "Our DFT code, HSE06 single point (24 atoms, 24 k-points): 47 s on 16 vCPUs (AMD EPYC).", "Our DFT code, r²SCAN single point with band energies (24 atoms, 60 k-points, bands at 4 k-points): 12 s on 4 vCPUs (AMD EPYC).", "Our DFT code, r²SCAN DFPT Γ-point phonons, permittivity and Born charges with their ground state (24 atoms, 32 k-points, further k-points of its own for the field's response): 2.1 min on 4 vCPUs (Intel Xeon 6975P-C).", "pydefect, finite-size charge corrections, 14 runs: 2 to 4 s each on 4 vCPUs, summing to 38 s.", "Its runs, timed or not, include those on the perfect crystal, and the semilocal search for the defect's structures."]}}